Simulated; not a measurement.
{"material": "amorphous In₀.₇Er₀.₃O₁.₅ on GaN", "family": "amorphous insulators on GaN and silicon carbide", "design": {"channel": "GaN", "host": "In", "guest": "Er", "share": 0.3, "nitrogen": 0}, "what": "one periodic stack of amorphous In₀.₇Er₀.₃O₁.₅ and GaN(0001), with two interfaces", "formula": "Er14Ga120In32H18N120O78", "method": "Quenched from the melt with the learned potential PET-MAD, and partly relaxed in r²SCAN (our DFT code) with the channel's inner planes held. The barriers use this stack's line-up, HSE06 edges for the channel, and dielectric-dependent PBE0 edges for the vibrating glass. The channel is two mirrored halves, whose backs are capped with hydrogen and face each other across a gap.", "check_against_measurements": {"summary": "Barriers for holes were compared with 18 photoemission values from three groups, mostly of simple oxides on GaN. A change of insulator within one group's values was 0.63 eV off, against 1.03 eV for predicting no change, but among the metal oxides alone it was hardly better than predicting no change. Barriers for electrons failed the same check (1.6 eV off, no better than no change), and oxynitrides, the interface's own dipole and the other properties are unchecked.", "properties": {"barrier for holes": {"bar": "missed, with an error in a change of 0.63 eV, where 0.5 was allowed and predicting no change gives 1.03", "least_change_taken_as_resolved": "0.65 eV"}}, "failed": {"barrier for electrons": "an error in a change of 1.63 eV, against a bar of 0.50 and 1.60 for predicting no change"}}, "known_limit": "Against 12 measured cases on GaN and SiC, ten of this method's conduction edges were within about 0.8 eV, as often high as low. MgO's was about 3 eV too low, and that of an oxide of Al and Ti 1.5 eV too high. So a change in the barrier for electrons between insulators was no better than predicting none. Where our DFT code holds a lanthanide's 4f shell in the core, it uses pslibrary's PAW files with an added f projector. That projector was set by agreement with VASP, so a repeat in VASP isn't wholly independent.", "caveats": ["The learned potential treated Er as Y. DFT has Er with its 4f shell in the core, so the edges leave out any 4f levels.", "By our own rule, a cell is partly crystallised if its cations' strongest Bragg peak is over half a perfect crystal's. Glassy ones have 0.15 to 0.4 of it, and some lie between.", "The hybrid's gaps of these glasses can miss those of real films by about 2 eV either way. Silica's is 9.9 eV against a measured 8.9 (Afanas'ev and Stesmans, 2000), and MgO's barriers on GaN are 2.3 eV for holes and 0.1 for electrons, against a measured 1.2 and 2.8 (Supardan and colleagues, 2019)."], "quench_ps": 13.8, "partly_crystallised": false, "strongest_bragg_peak_of_the_cations": 0.48, "barriers_ev": {"electrons": -1.708, "holes": 1.907}, "r2scan_gap_at_one_k_point_ev": 0.51, "largest_force_left_ev_angstrom": 0.169, "structure_from_learned_potential": {"lattice_angstrom": [[9.567, 5.524, 0.0], [-9.567, 5.524, 0.0], [0.0, 0.0, 47.612]], "sites_fractional": [["Ga", 0.0024, 0.5033, 0.5907], ["Ga", 0.1705, 0.8368, 0.5897], ["Ga", 0.0042, 0.0041, 0.5914], ["Ga", 0.167, 0.339, 0.5886], ["Ga", 0.3402, 0.6662, 0.5901], ["Ga", 0.338, 0.167, 0.5871], ["Ga", 0.4931, 0.4874, 0.5879], ["Ga", 0.6687, 0.8308, 0.5893], ["Ga", 0.5021, 0.9993, 0.5891], ["Ga", 0.6728, 0.3412, 0.5893], ["Ga", 0.8373, 0.6714, 0.5912], ["Ga", 0.8364, 0.1683, 0.5899], ["N", 0.1713, 0.6687, 0.5771], ["N", 0.3356, 0.9975, 0.5749], ["N", 0.168, 0.1699, 0.576], ["N", 0.333, 0.5007, 0.5744], ["N", 0.5036, 0.8338, 0.5758], ["N", 0.5048, 0.3297, 0.574], ["N", 0.666, 0.661, 0.5764], ["N", 0.8363, 0.001, 0.5766], ["N", 0.6699, 0.1693, 0.5765], ["N", 0.8401, 0.5077, 0.5761], ["N", 0.0037, 0.8378, 0.5768], ["N", 0.9981, 0.3361, 0.5758], ["Ga", 0.1674, 0.6667, 0.5357], ["Ga", 0.3336, 0.9991, 0.5345], ["Ga", 0.1661, 0.1668, 0.5352], ["Ga", 0.3331, 0.5003, 0.5344], ["Ga", 0.5003, 0.8331, 0.5351], ["Ga", 0.501, 0.333, 0.534], ["Ga", 0.6669, 0.6657, 0.5354], ["Ga", 0.834, 0.0003, 0.5354], ["Ga", 0.6672, 0.1672, 0.5354], ["Ga", 0.8345, 0.5015, 0.5353], ["Ga", 0.0003, 0.834, 0.5356], ["Ga", 0.9994, 0.3339, 0.535], ["N", 0.0, 0.5, 0.5213], ["N", 0.1667, 0.8333, 0.5213], ["N", 0.0, 0.0, 0.5213], ["N", 0.1667, 0.3333, 0.5213], ["N", 0.3333, 0.6667, 0.5213], ["N", 0.3333, 0.1667, 0.5213], ["N", 0.5, 0.5, 0.5213], ["N", 0.6667, 0.8333, 0.5213], ["N", 0.5, 0.0, 0.5213], ["N", 0.6667, 0.3333, 0.5213], ["N", 0.8333, 0.6667, 0.5213], ["N", 0.8333, 0.1667, 0.5213], ["Ga", 0.0, 0.5, 0.4802], ["Ga", 0.1667, 0.8333, 0.4802], ["Ga", 0.0, 0.0, 0.4802], ["Ga", 0.1667, 0.3333, 0.4802], ["Ga", 0.3333, 0.6667, 0.4802], ["Ga", 0.3333, 0.1667, 0.4802], ["Ga", 0.5, 0.5, 0.4802], ["Ga", 0.6667, 0.8333, 0.4802], ["Ga", 0.5, 0.0, 0.4802], ["Ga", 0.6667, 0.3333, 0.4802], ["Ga", 0.8333, 0.6667, 0.4802], ["Ga", 0.8333, 0.1667, 0.4802], ["N", 0.1667, 0.6667, 0.4668], ["N", 0.3333, 1.0, 0.4668], ["N", 0.1667, 0.1667, 0.4668], ["N", 0.3333, 0.5, 0.4668], ["N", 0.5, 0.8333, 0.4668], ["N", 0.5, 0.3333, 0.4668], ["N", 0.6667, 0.6667, 0.4668], ["N", 0.8333, 1.0, 0.4668], ["N", 0.6667, 0.1667, 0.4668], ["N", 0.8333, 0.5, 0.4668], ["N", 0.0, 0.8333, 0.4668], ["N", 1.0, 0.3333, 0.4668], ["Ga", 0.1667, 0.6667, 0.4257], ["Ga", 0.3333, 1.0, 0.4257], ["Ga", 0.1667, 0.1667, 0.4257], ["Ga", 0.3333, 0.5, 0.4257], ["Ga", 0.5, 0.8333, 0.4257], ["Ga", 0.5, 0.3333, 0.4257], ["Ga", 0.6667, 0.6667, 0.4257], ["Ga", 0.8333, 1.0, 0.4257], ["Ga", 0.6667, 0.1667, 0.4257], ["Ga", 0.8333, 0.5, 0.4257], ["Ga", 0.0, 0.8333, 0.4257], ["Ga", 1.0, 0.3333, 0.4257], ["N", 0.0, 0.5, 0.4122], ["N", 0.1667, 0.8333, 0.4122], ["N", 0.0, 0.0, 0.4122], ["N", 0.1667, 0.3333, 0.4122], ["N", 0.3333, 0.6667, 0.4122], ["N", 0.3333, 0.1667, 0.4122], ["N", 0.5, 0.5, 0.4122], ["N", 0.6667, 0.8333, 0.4122], ["N", 0.5, 0.0, 0.4122], ["N", 0.6667, 0.3333, 0.4122], ["N", 0.8333, 0.6667, 0.4122], ["N", 0.8333, 0.1667, 0.4122], ["Ga", 0.0, 0.5, 0.3711], ["Ga", 0.1667, 0.8333, 0.3711], ["Ga", 0.0, 0.0, 0.3711], ["Ga", 0.1667, 0.3333, 0.3711], ["Ga", 0.3333, 0.6667, 0.3711], ["Ga", 0.3333, 0.1667, 0.3711], ["Ga", 0.5, 0.5, 0.3711], ["Ga", 0.6667, 0.8333, 0.3711], ["Ga", 0.5, 0.0, 0.3711], ["Ga", 0.6667, 0.3333, 0.3711], ["Ga", 0.8333, 0.6667, 0.3711], ["Ga", 0.8333, 0.1667, 0.3711], ["N", 0.1667, 0.6667, 0.3577], ["N", 0.3333, 1.0, 0.3577], ["N", 0.1667, 0.1667, 0.3577], ["N", 0.3333, 0.5, 0.3577], ["N", 0.5, 0.8333, 0.3577], ["N", 0.5, 0.3333, 0.3577], ["N", 0.6667, 0.6667, 0.3577], ["N", 0.8333, 1.0, 0.3577], ["N", 0.6667, 0.1667, 0.3577], ["N", 0.8333, 0.5, 0.3577], ["N", 0.0, 0.8333, 0.3577], ["N", 1.0, 0.3333, 0.3577], ["H", 0.3333, 1.0, 0.3362], ["H", 0.1667, 0.1667, 0.3362], ["H", 0.3333, 0.5, 0.3362], ["H", 0.5, 0.8333, 0.3362], ["H", 0.6667, 0.6667, 0.3362], ["H", 0.6667, 0.1667, 0.3362], ["H", 0.8333, 0.5, 0.3362], ["H", 0.0, 0.8333, 0.3362], ["H", 1.0, 0.3333, 0.3362], ["Ga", 0.9986, 0.4942, 0.9961], ["Ga", 0.1737, 0.8354, 0.9981], ["Ga", 0.0034, 0.0008, 0.0005], ["Ga", 0.1685, 0.3336, 0.0005], ["Ga", 0.3339, 0.6621, 0.9968], ["Ga", 0.3338, 0.1662, 0.0013], ["Ga", 0.5047, 0.501, 0.9986], ["Ga", 0.6734, 0.8345, 0.9981], ["Ga", 0.5059, 0.9993, 0.9992], ["Ga", 0.666, 0.3314, 0.9999], ["Ga", 0.8398, 0.6679, 0.0005], ["Ga", 0.8393, 0.1658, 0.0024], ["N", 0.1669, 0.6632, 0.0107], ["N", 0.3388, 0.9998, 0.0134], ["N", 0.1676, 0.1672, 0.0143], ["N", 0.339, 0.5021, 0.0129], ["N", 0.5014, 0.8288, 0.0118], ["N", 0.5018, 0.3343, 0.0137], ["N", 0.6705, 0.6675, 0.0127], ["N", 0.8349, 0.9968, 0.0144], ["N", 0.6695, 0.1661, 0.0135], ["N", 0.8365, 0.4978, 0.0128], ["N", 0.0073, 0.8345, 0.0136], ["N", 0.0041, 0.3364, 0.0141], ["Ga", 0.1664, 0.6656, 0.0527], ["Ga", 0.3339, 0.9994, 0.0541], ["Ga", 0.1665, 0.1668, 0.0547], ["Ga", 0.3347, 0.5011, 0.0538], ["Ga", 0.5, 0.8321, 0.0533], ["Ga", 0.5005, 0.3341, 0.0543], ["Ga", 0.667, 0.6669, 0.0537], ["Ga", 0.8332, 0.9988, 0.0547], ["Ga", 0.6664, 0.1665, 0.0543], ["Ga", 0.8345, 0.4995, 0.0537], ["Ga", 0.0015, 0.8336, 0.0542], ["Ga", 0.0011, 0.335, 0.0544], ["N", 0.0, 0.5, 0.068], ["N", 0.1667, 0.8333, 0.068], ["N", 0.0, 0.0, 0.068], ["N", 0.1667, 0.3333, 0.068], ["N", 0.3333, 0.6667, 0.068], ["N", 0.3333, 0.1667, 0.068], ["N", 0.5, 0.5, 0.068], ["N", 0.6667, 0.8333, 0.068], ["N", 0.5, 0.0, 0.068], ["N", 0.6667, 0.3333, 0.068], ["N", 0.8333, 0.6667, 0.068], ["N", 0.8333, 0.1667, 0.068], ["Ga", 0.0, 0.5, 0.1091], ["Ga", 0.1667, 0.8333, 0.1091], ["Ga", 0.0, 0.0, 0.1091], ["Ga", 0.1667, 0.3333, 0.1091], ["Ga", 0.3333, 0.6667, 0.1091], ["Ga", 0.3333, 0.1667, 0.1091], ["Ga", 0.5, 0.5, 0.1091], ["Ga", 0.6667, 0.8333, 0.1091], ["Ga", 0.5, 0.0, 0.1091], ["Ga", 0.6667, 0.3333, 0.1091], ["Ga", 0.8333, 0.6667, 0.1091], ["Ga", 0.8333, 0.1667, 0.1091], ["N", 0.1667, 0.6667, 0.1225], ["N", 0.3333, 1.0, 0.1225], ["N", 0.1667, 0.1667, 0.1225], ["N", 0.3333, 0.5, 0.1225], ["N", 0.5, 0.8333, 0.1225], ["N", 0.5, 0.3333, 0.1225], ["N", 0.6667, 0.6667, 0.1225], ["N", 0.8333, 1.0, 0.1225], ["N", 0.6667, 0.1667, 0.1225], ["N", 0.8333, 0.5, 0.1225], ["N", 0.0, 0.8333, 0.1225], ["N", 1.0, 0.3333, 0.1225], ["Ga", 0.1667, 0.6667, 0.1636], ["Ga", 0.3333, 1.0, 0.1636], ["Ga", 0.1667, 0.1667, 0.1636], ["Ga", 0.3333, 0.5, 0.1636], ["Ga", 0.5, 0.8333, 0.1636], ["Ga", 0.5, 0.3333, 0.1636], ["Ga", 0.6667, 0.6667, 0.1636], ["Ga", 0.8333, 1.0, 0.1636], ["Ga", 0.6667, 0.1667, 0.1636], ["Ga", 0.8333, 0.5, 0.1636], ["Ga", 0.0, 0.8333, 0.1636], ["Ga", 1.0, 0.3333, 0.1636], ["N", 0.0, 0.5, 0.1771], ["N", 0.1667, 0.8333, 0.1771], ["N", 0.0, 0.0, 0.1771], ["N", 0.1667, 0.3333, 0.1771], ["N", 0.3333, 0.6667, 0.1771], ["N", 0.3333, 0.1667, 0.1771], ["N", 0.5, 0.5, 0.1771], ["N", 0.6667, 0.8333, 0.1771], ["N", 0.5, 0.0, 0.1771], ["N", 0.6667, 0.3333, 0.1771], ["N", 0.8333, 0.6667, 0.1771], ["N", 0.8333, 0.1667, 0.1771], ["Ga", 0.0, 0.5, 0.2182], ["Ga", 0.1667, 0.8333, 0.2182], ["Ga", 0.0, 0.0, 0.2182], ["Ga", 0.1667, 0.3333, 0.2182], ["Ga", 0.3333, 0.6667, 0.2182], ["Ga", 0.3333, 0.1667, 0.2182], ["Ga", 0.5, 0.5, 0.2182], ["Ga", 0.6667, 0.8333, 0.2182], ["Ga", 0.5, 0.0, 0.2182], ["Ga", 0.6667, 0.3333, 0.2182], ["Ga", 0.8333, 0.6667, 0.2182], ["Ga", 0.8333, 0.1667, 0.2182], ["N", 0.1667, 0.6667, 0.2316], ["N", 0.3333, 1.0, 0.2316], ["N", 0.1667, 0.1667, 0.2316], ["N", 0.3333, 0.5, 0.2316], ["N", 0.5, 0.8333, 0.2316], ["N", 0.5, 0.3333, 0.2316], ["N", 0.6667, 0.6667, 0.2316], ["N", 0.8333, 1.0, 0.2316], ["N", 0.6667, 0.1667, 0.2316], ["N", 0.8333, 0.5, 0.2316], ["N", 0.0, 0.8333, 0.2316], ["N", 1.0, 0.3333, 0.2316], ["H", 0.3333, 1.0, 0.2531], ["H", 0.1667, 0.1667, 0.2531], ["H", 0.3333, 0.5, 0.2531], ["H", 0.5, 0.8333, 0.2531], ["H", 0.6667, 0.6667, 0.2531], ["H", 0.6667, 0.1667, 0.2531], ["H", 0.8333, 0.5, 0.2531], ["H", 0.0, 0.8333, 0.2531], ["H", 1.0, 0.3333, 0.2531], ["O", 0.7772, 0.7682, 0.849], ["O", 0.6997, 0.3658, 0.6274], ["In", 0.9158, 0.5273, 0.8818], ["O", 0.1809, 0.9319, 0.8979], ["O", 0.4464, 0.4568, 0.7345], ["In", 0.4382, 0.3923, 0.8159], ["In", 0.7495, 0.2214, 0.8298], ["O", 0.394, 0.2467, 0.8481], ["O", 0.3395, 0.8671, 0.6876], ["O", 0.1434, 0.5131, 0.6859], ["In", 0.9653, 0.8494, 0.8727], ["O", 0.5056, 0.0037, 0.6279], ["O", 0.1177, 0.5759, 0.8982], ["O", 0.2231, 0.3464, 0.9074], ["In", 0.1019, 0.6219, 0.7197], ["In", 0.2365, 0.7831, 0.8835], ["Er", 0.3843, 0.0562, 0.8252], ["Er", 0.6626, 0.186, 0.6515], ["O", 0.8627, 0.169, 0.9646], ["O", 0.4439, 0.4344, 0.6239], ["O", 0.3559, 0.6607, 0.6289], ["O", 0.8525, 0.6714, 0.9623], ["O", 0.1204, 0.05, 0.7419], ["O", 0.1811, 0.5835, 0.8026], ["O", 0.0205, 0.685, 0.68], ["O", 0.8406, 0.6986, 0.7447], ["Er", 0.2065, 0.6832, 0.6539], ["O", 0.8537, 0.1068, 0.7428], ["In", 0.8562, 0.0189, 0.9371], ["O", 0.1369, 0.3081, 0.7395], ["In", 0.5217, 0.164, 0.763], ["O", 0.9149, 0.6648, 0.7971], ["In", 0.8357, 0.5264, 0.6562], ["O", 0.0713, 0.041, 0.8476], ["In", 0.0861, 0.3984, 0.7768], ["O", 0.0025, 0.0092, 0.6308], ["In", 0.9995, 0.0984, 0.7165], ["O", 0.6631, 0.3303, 0.9612], ["O", 0.5509, 0.7629, 0.7943], ["In", 0.3514, 0.0153, 0.6515], ["O", 0.8793, 0.6802, 0.9031], ["In", 0.3779, 0.678, 0.8225], ["O", 0.7549, 0.376, 0.907], ["In", 0.7982, 0.5177, 0.7653], ["Er", 0.517, 0.6158, 0.6484], ["Er", 0.6998, 0.5163, 0.9351], ["O", 0.9795, 0.9922, 0.9053], ["O", 0.5818, 0.4858, 0.8943], ["O", 0.7574, 0.1062, 0.9131], ["O", 0.4988, 0.1818, 0.6775], ["O", 0.6192, 0.5177, 0.7902], ["In", 0.5725, 0.3034, 0.8782], ["O", 0.3924, 0.2123, 0.7894], ["O", 0.3042, 0.4237, 0.7867], ["In", 0.2699, 0.4577, 0.7094], ["In", 0.1073, 0.7121, 0.8166], ["O", 0.1906, 0.8567, 0.9594], ["O", 0.8354, 0.1668, 0.6297], ["O", 0.5555, 0.1198, 0.8594], ["O", 0.1778, 0.8395, 0.6296], ["Er", 0.7849, 0.234, 0.72], ["O", 0.186, 0.3492, 0.9625], ["O", 0.7772, 0.4013, 0.8488], ["O", 0.4015, 0.2115, 0.9082], ["O", 0.424, 0.9003, 0.9056], ["In", 0.1612, 0.4814, 0.934], ["In", 0.5253, 0.8849, 0.7069], ["Er", 0.5222, 0.3543, 0.7017], ["In", 0.4521, 0.613, 0.7608], ["O", 0.6727, 0.8151, 0.6274], ["O", 0.5173, 0.4968, 0.9593], ["O", 0.1961, 0.9124, 0.8004], ["O", 0.9636, 0.4595, 0.7489], ["O", 0.8544, 0.9195, 0.7907], ["O", 0.0447, 0.7139, 0.8572], ["In", 0.2882, 0.258, 0.7567], ["In", 0.7936, 0.2748, 0.9406], ["O", 0.5791, 0.7611, 0.6836], ["O", 0.598, 0.8048, 0.8979], ["O", 0.7015, 0.063, 0.6863], ["O", 0.2985, 0.6248, 0.7351], ["O", 0.3306, 0.8186, 0.8417], ["In", 0.6219, 0.9947, 0.8813], ["In", 0.6011, 0.6534, 0.8748], ["O", 0.0126, 0.5158, 0.6304], ["O", 0.9858, 0.4657, 0.9565], ["O", 0.3896, 0.1675, 0.7316], ["O", 0.6736, 0.342, 0.7402], ["Er", 0.2037, 0.161, 0.8857], ["O", 0.8372, 0.3551, 0.6794], ["In", 0.0157, 0.8543, 0.6559], ["O", 0.5851, 0.1119, 0.8], ["Er", 0.231, 0.2355, 0.6497], ["O", 0.3328, 0.6543, 0.9565], ["O", 0.5787, 0.0329, 0.7413], ["O", 0.0313, 0.2007, 0.6788], ["Er", 0.0126, 0.8385, 0.937], ["O", 0.4618, 0.5666, 0.8404], ["O", 0.9371, 0.2443, 0.8052], ["Er", 0.8057, 0.9801, 0.6559], ["In", 0.0008, 0.3448, 0.6546], ["In", 0.6938, 0.9551, 0.7684], ["O", 0.9957, 0.9915, 0.9624], ["O", 0.8968, 0.9041, 0.6896], ["Er", 0.0278, 0.8628, 0.7686], ["O", 0.3675, 0.4037, 0.6795], ["O", 0.6821, 0.548, 0.6813], ["O", 0.3231, 0.1438, 0.6246], ["O", 0.1919, 0.0275, 0.6766], ["Er", 0.3658, 0.0299, 0.9358], ["In", 0.3433, 0.3327, 0.9405], ["In", 0.7339, 0.7127, 0.8078], ["O", 0.8589, 0.69, 0.6302], ["Er", 0.7283, 0.722, 0.7099], ["O", 0.5132, 0.995, 0.9604], ["In", 0.5068, 0.8209, 0.9382], ["In", 0.2503, 0.975, 0.7138], ["O", 0.1484, 0.8049, 0.7395], ["In", 0.9275, 0.0649, 0.8252], ["O", 0.7547, 0.0468, 0.8453], ["O", 0.3277, 0.1653, 0.9631], ["O", 0.6114, 0.7924, 0.7387], ["O", 0.6833, 0.8456, 0.9588], ["O", 0.1441, 0.339, 0.6267]]}, "structure_after_r2scan": {"lattice_angstrom": [[9.567, 5.524, 0.0], [-9.567, 5.524, 0.0], [0.0, 0.0, 47.612]], "sites_fractional": [["Ga", 0.0, 0.5031, 0.5907], ["Ga", 0.1681, 0.8364, 0.5898], ["Ga", 0.003, 0.0036, 0.5906], ["Ga", 0.166, 0.3394, 0.589], ["Ga", 0.3362, 0.667, 0.5894], ["Ga", 0.3363, 0.1675, 0.5878], ["Ga", 0.4945, 0.4903, 0.5886], ["Ga", 0.667, 0.8322, 0.5899], ["Ga", 0.4996, 0.9994, 0.5891], ["Ga", 0.6701, 0.3397, 0.5897], ["Ga", 0.8345, 0.6704, 0.5912], ["Ga", 0.8345, 0.1693, 0.5895], ["N", 0.1682, 0.6688, 0.5771], ["N", 0.3333, 0.9983, 0.5754], ["N", 0.1672, 0.1706, 0.5763], ["N", 0.3325, 0.5013, 0.575], ["N", 0.5022, 0.8343, 0.5761], ["N", 0.5029, 0.3308, 0.5746], ["N", 0.6658, 0.6643, 0.5768], ["N", 0.8345, 0.0012, 0.5769], ["N", 0.6676, 0.1689, 0.5766], ["N", 0.8371, 0.5064, 0.5765], ["N", 0.0014, 0.8366, 0.5769], ["N", 0.9977, 0.3369, 0.576], ["Ga", 0.1668, 0.6668, 0.5354], ["Ga", 0.3333, 0.9994, 0.5346], ["Ga", 0.1663, 0.1672, 0.5351], ["Ga", 0.3332, 0.5002, 0.5345], ["Ga", 0.5004, 0.8334, 0.535], ["Ga", 0.5008, 0.3331, 0.5343], ["Ga", 0.6669, 0.6663, 0.5354], ["Ga", 0.8336, 0.0001, 0.5353], ["Ga", 0.6667, 0.1672, 0.5352], ["Ga", 0.8341, 0.5012, 0.5353], ["Ga", 1.0, 0.8336, 0.5354], ["Ga", 0.9997, 0.3341, 0.5349], ["N", 0.0, 0.5, 0.5213], ["N", 0.1667, 0.8333, 0.5213], ["N", 0.0, 0.0, 0.5213], ["N", 0.1667, 0.3333, 0.5213], ["N", 0.3333, 0.6667, 0.5213], ["N", 0.3333, 0.1667, 0.5213], ["N", 0.5, 0.5, 0.5213], ["N", 0.6667, 0.8333, 0.5213], ["N", 0.5, 0.0, 0.5213], ["N", 0.6667, 0.3333, 0.5213], ["N", 0.8333, 0.6667, 0.5213], ["N", 0.8333, 0.1667, 0.5213], ["Ga", 0.0, 0.5, 0.4802], ["Ga", 0.1667, 0.8333, 0.4802], ["Ga", 0.0, 0.0, 0.4802], ["Ga", 0.1667, 0.3333, 0.4802], ["Ga", 0.3333, 0.6667, 0.4802], ["Ga", 0.3333, 0.1667, 0.4802], ["Ga", 0.5, 0.5, 0.4802], ["Ga", 0.6667, 0.8333, 0.4802], ["Ga", 0.5, 0.0, 0.4802], ["Ga", 0.6667, 0.3333, 0.4802], ["Ga", 0.8333, 0.6667, 0.4802], ["Ga", 0.8333, 0.1667, 0.4802], ["N", 0.1667, 0.6667, 0.4668], ["N", 0.3333, 1.0, 0.4668], ["N", 0.1667, 0.1667, 0.4668], ["N", 0.3333, 0.5, 0.4668], ["N", 0.5, 0.8333, 0.4668], ["N", 0.5, 0.3333, 0.4668], ["N", 0.6667, 0.6667, 0.4668], ["N", 0.8333, 1.0, 0.4668], ["N", 0.6667, 0.1667, 0.4668], ["N", 0.8333, 0.5, 0.4668], ["N", 0.0, 0.8333, 0.4668], ["N", 1.0, 0.3333, 0.4668], ["Ga", 0.1667, 0.6667, 0.4257], ["Ga", 0.3333, 1.0, 0.4257], ["Ga", 0.1667, 0.1667, 0.4257], ["Ga", 0.3333, 0.5, 0.4257], ["Ga", 0.5, 0.8333, 0.4257], ["Ga", 0.5, 0.3333, 0.4257], ["Ga", 0.6667, 0.6667, 0.4257], ["Ga", 0.8333, 1.0, 0.4257], ["Ga", 0.6667, 0.1667, 0.4257], ["Ga", 0.8333, 0.5, 0.4257], ["Ga", 0.0, 0.8333, 0.4257], ["Ga", 1.0, 0.3333, 0.4257], ["N", 0.0, 0.5, 0.4122], ["N", 0.1667, 0.8333, 0.4122], ["N", 0.0, 0.0, 0.4122], ["N", 0.1667, 0.3333, 0.4122], ["N", 0.3333, 0.6667, 0.4122], ["N", 0.3333, 0.1667, 0.4122], ["N", 0.5, 0.5, 0.4122], ["N", 0.6667, 0.8333, 0.4122], ["N", 0.5, 0.0, 0.4122], ["N", 0.6667, 0.3333, 0.4122], ["N", 0.8333, 0.6667, 0.4122], ["N", 0.8333, 0.1667, 0.4122], ["Ga", 0.0, 0.5, 0.3711], ["Ga", 0.1667, 0.8333, 0.3711], ["Ga", 0.0, 0.0, 0.3711], ["Ga", 0.1667, 0.3333, 0.3711], ["Ga", 0.3333, 0.6667, 0.3711], ["Ga", 0.3333, 0.1667, 0.3711], ["Ga", 0.5, 0.5, 0.3711], ["Ga", 0.6667, 0.8333, 0.3711], ["Ga", 0.5, 0.0, 0.3711], ["Ga", 0.6667, 0.3333, 0.3711], ["Ga", 0.8333, 0.6667, 0.3711], ["Ga", 0.8333, 0.1667, 0.3711], ["N", 0.1667, 0.6667, 0.3577], ["N", 0.3333, 1.0, 0.3577], ["N", 0.1667, 0.1667, 0.3577], ["N", 0.3333, 0.5, 0.3577], ["N", 0.5, 0.8333, 0.3577], ["N", 0.5, 0.3333, 0.3577], ["N", 0.6667, 0.6667, 0.3577], ["N", 0.8333, 1.0, 0.3577], ["N", 0.6667, 0.1667, 0.3577], ["N", 0.8333, 0.5, 0.3577], ["N", 0.0, 0.8333, 0.3577], ["N", 1.0, 0.3333, 0.3577], ["H", 0.3333, 1.0, 0.3362], ["H", 0.1667, 0.1667, 0.3362], ["H", 0.3333, 0.5, 0.3362], ["H", 0.5, 0.8333, 0.3362], ["H", 0.6667, 0.6667, 0.3362], ["H", 0.6667, 0.1667, 0.3362], ["H", 0.8333, 0.5, 0.3362], ["H", 0.0, 0.8333, 0.3362], ["H", 1.0, 0.3333, 0.3362], ["Ga", 0.9954, 0.4935, 0.9967], ["Ga", 0.1695, 0.8345, 0.9984], ["Ga", 0.0002, 0.9997, 0.0006], ["Ga", 0.1661, 0.3332, 0.0005], ["Ga", 0.3307, 0.6617, 0.9973], ["Ga", 0.3316, 0.1662, 0.0013], ["Ga", 0.5015, 0.5, 0.9988], ["Ga", 0.6693, 0.8337, 0.9984], ["Ga", 0.5024, 0.9997, 0.9992], ["Ga", 0.6638, 0.332, 0.0005], ["Ga", 0.8364, 0.6672, 0.0006], ["Ga", 0.8368, 0.1654, 0.0025], ["N", 0.1643, 0.663, 0.0108], ["N", 0.3355, 0.9992, 0.0132], ["N", 0.165, 0.1666, 0.014], ["N", 0.3363, 0.5015, 0.0129], ["N", 0.4986, 0.8293, 0.0116], ["N", 0.4993, 0.334, 0.0138], ["N", 0.6676, 0.667, 0.0126], ["N", 0.8321, 0.9961, 0.0142], ["N", 0.6672, 0.166, 0.0134], ["N", 0.8344, 0.4983, 0.013], ["N", 0.004, 0.8338, 0.0135], ["N", 0.0018, 0.3356, 0.014], ["Ga", 0.166, 0.6657, 0.0531], ["Ga", 0.3335, 0.9995, 0.0542], ["Ga", 0.1662, 0.1668, 0.0547], ["Ga", 0.3343, 0.5008, 0.0539], ["Ga", 0.4996, 0.8323, 0.0535], ["Ga", 0.5, 0.334, 0.0545], ["Ga", 0.6665, 0.6668, 0.0539], ["Ga", 0.8329, 0.9988, 0.0548], ["Ga", 0.6661, 0.1665, 0.0545], ["Ga", 0.8343, 0.4998, 0.054], ["Ga", 0.001, 0.8335, 0.0543], ["Ga", 0.0008, 0.3348, 0.0546], ["N", 0.0, 0.5, 0.068], ["N", 0.1667, 0.8333, 0.068], ["N", 0.0, 0.0, 0.068], ["N", 0.1667, 0.3333, 0.068], ["N", 0.3333, 0.6667, 0.068], ["N", 0.3333, 0.1667, 0.068], ["N", 0.5, 0.5, 0.068], ["N", 0.6667, 0.8333, 0.068], ["N", 0.5, 0.0, 0.068], ["N", 0.6667, 0.3333, 0.068], ["N", 0.8333, 0.6667, 0.068], ["N", 0.8333, 0.1667, 0.068], ["Ga", 0.0, 0.5, 0.1091], ["Ga", 0.1667, 0.8333, 0.1091], ["Ga", 0.0, 0.0, 0.1091], ["Ga", 0.1667, 0.3333, 0.1091], ["Ga", 0.3333, 0.6667, 0.1091], ["Ga", 0.3333, 0.1667, 0.1091], ["Ga", 0.5, 0.5, 0.1091], ["Ga", 0.6667, 0.8333, 0.1091], ["Ga", 0.5, 0.0, 0.1091], ["Ga", 0.6667, 0.3333, 0.1091], ["Ga", 0.8333, 0.6667, 0.1091], ["Ga", 0.8333, 0.1667, 0.1091], ["N", 0.1667, 0.6667, 0.1225], ["N", 0.3333, 1.0, 0.1225], ["N", 0.1667, 0.1667, 0.1225], ["N", 0.3333, 0.5, 0.1225], ["N", 0.5, 0.8333, 0.1225], ["N", 0.5, 0.3333, 0.1225], ["N", 0.6667, 0.6667, 0.1225], ["N", 0.8333, 1.0, 0.1225], ["N", 0.6667, 0.1667, 0.1225], ["N", 0.8333, 0.5, 0.1225], ["N", 0.0, 0.8333, 0.1225], ["N", 1.0, 0.3333, 0.1225], ["Ga", 0.1667, 0.6667, 0.1636], ["Ga", 0.3333, 1.0, 0.1636], ["Ga", 0.1667, 0.1667, 0.1636], ["Ga", 0.3333, 0.5, 0.1636], ["Ga", 0.5, 0.8333, 0.1636], ["Ga", 0.5, 0.3333, 0.1636], ["Ga", 0.6667, 0.6667, 0.1636], ["Ga", 0.8333, 1.0, 0.1636], ["Ga", 0.6667, 0.1667, 0.1636], ["Ga", 0.8333, 0.5, 0.1636], ["Ga", 0.0, 0.8333, 0.1636], ["Ga", 1.0, 0.3333, 0.1636], ["N", 0.0, 0.5, 0.1771], ["N", 0.1667, 0.8333, 0.1771], ["N", 0.0, 0.0, 0.1771], ["N", 0.1667, 0.3333, 0.1771], ["N", 0.3333, 0.6667, 0.1771], ["N", 0.3333, 0.1667, 0.1771], ["N", 0.5, 0.5, 0.1771], ["N", 0.6667, 0.8333, 0.1771], ["N", 0.5, 0.0, 0.1771], ["N", 0.6667, 0.3333, 0.1771], ["N", 0.8333, 0.6667, 0.1771], ["N", 0.8333, 0.1667, 0.1771], ["Ga", 0.0, 0.5, 0.2182], ["Ga", 0.1667, 0.8333, 0.2182], ["Ga", 0.0, 0.0, 0.2182], ["Ga", 0.1667, 0.3333, 0.2182], ["Ga", 0.3333, 0.6667, 0.2182], ["Ga", 0.3333, 0.1667, 0.2182], ["Ga", 0.5, 0.5, 0.2182], ["Ga", 0.6667, 0.8333, 0.2182], ["Ga", 0.5, 0.0, 0.2182], ["Ga", 0.6667, 0.3333, 0.2182], ["Ga", 0.8333, 0.6667, 0.2182], ["Ga", 0.8333, 0.1667, 0.2182], ["N", 0.1667, 0.6667, 0.2316], ["N", 0.3333, 1.0, 0.2316], ["N", 0.1667, 0.1667, 0.2316], ["N", 0.3333, 0.5, 0.2316], ["N", 0.5, 0.8333, 0.2316], ["N", 0.5, 0.3333, 0.2316], ["N", 0.6667, 0.6667, 0.2316], ["N", 0.8333, 1.0, 0.2316], ["N", 0.6667, 0.1667, 0.2316], ["N", 0.8333, 0.5, 0.2316], ["N", 0.0, 0.8333, 0.2316], ["N", 1.0, 0.3333, 0.2316], ["H", 0.3333, 1.0, 0.2531], ["H", 0.1667, 0.1667, 0.2531], ["H", 0.3333, 0.5, 0.2531], ["H", 0.5, 0.8333, 0.2531], ["H", 0.6667, 0.6667, 0.2531], ["H", 0.6667, 0.1667, 0.2531], ["H", 0.8333, 0.5, 0.2531], ["H", 0.0, 0.8333, 0.2531], ["H", 1.0, 0.3333, 0.2531], ["O", 0.7633, 0.7583, 0.8496], ["O", 0.6929, 0.3551, 0.6281], ["In", 0.9017, 0.5263, 0.8822], ["O", 0.1654, 0.9259, 0.8986], ["O", 0.4497, 0.4583, 0.7346], ["In", 0.4213, 0.3871, 0.8162], ["In", 0.737, 0.2216, 0.8296], ["O", 0.3793, 0.2413, 0.8481], ["O", 0.3249, 0.8584, 0.6881], ["O", 0.1436, 0.5133, 0.6859], ["In", 0.9519, 0.848, 0.8731], ["O", 0.4989, 0.0034, 0.628], ["O", 0.1044, 0.5731, 0.8985], ["O", 0.2115, 0.3401, 0.9069], ["In", 0.0853, 0.6096, 0.7192], ["In", 0.2235, 0.7805, 0.8838], ["Er", 0.3711, 0.0554, 0.8252], ["Er", 0.6578, 0.1764, 0.6515], ["O", 0.8541, 0.1666, 0.9644], ["O", 0.4595, 0.4528, 0.6255], ["O", 0.3451, 0.6649, 0.6286], ["O", 0.8439, 0.6698, 0.9621], ["O", 0.1029, 0.0371, 0.7413], ["O", 0.1697, 0.5807, 0.8041], ["O", 0.0092, 0.6743, 0.6802], ["O", 0.8213, 0.6966, 0.7447], ["Er", 0.1951, 0.6809, 0.6542], ["O", 0.8421, 0.1054, 0.7412], ["In", 0.847, 0.0165, 0.9373], ["O", 0.1348, 0.3036, 0.7366], ["In", 0.5054, 0.1552, 0.763], ["O", 0.9004, 0.6581, 0.7962], ["In", 0.8217, 0.5165, 0.6567], ["O", 0.0575, 0.0422, 0.848], ["In", 0.0908, 0.4113, 0.7734], ["O", 0.0024, 0.0073, 0.6304], ["In", 0.9928, 0.1002, 0.7163], ["O", 0.6607, 0.3348, 0.9617], ["O", 0.5412, 0.7637, 0.7944], ["In", 0.3452, 0.014, 0.652], ["O", 0.8638, 0.6783, 0.9034], ["In", 0.3686, 0.6813, 0.8228], ["O", 0.7424, 0.3737, 0.9074], ["In", 0.7813, 0.5128, 0.764], ["Er", 0.5041, 0.6305, 0.6468], ["Er", 0.6908, 0.5138, 0.936], ["O", 0.9699, 0.9912, 0.9056], ["O", 0.5645, 0.4787, 0.8961], ["O", 0.7449, 0.1021, 0.913], ["O", 0.5007, 0.1704, 0.6792], ["O", 0.6017, 0.5192, 0.7902], ["In", 0.5574, 0.2976, 0.8791], ["O", 0.3765, 0.2066, 0.7893], ["O", 0.2914, 0.4156, 0.7865], ["In", 0.2895, 0.4776, 0.7082], ["In", 0.0943, 0.7097, 0.8167], ["O", 0.1782, 0.8552, 0.9593], ["O", 0.8341, 0.1699, 0.6294], ["O", 0.541, 0.1157, 0.8592], ["O", 0.1719, 0.8379, 0.6301], ["Er", 0.7658, 0.2251, 0.7198], ["O", 0.1811, 0.3478, 0.9623], ["O", 0.7607, 0.3985, 0.8493], ["O", 0.3839, 0.2001, 0.9078], ["O", 0.4112, 0.8988, 0.9057], ["In", 0.1526, 0.4796, 0.9345], ["In", 0.5131, 0.8764, 0.7059], ["Er", 0.5076, 0.3415, 0.7012], ["In", 0.449, 0.6062, 0.7624], ["O", 0.6673, 0.8233, 0.6292], ["O", 0.5116, 0.4944, 0.9594], ["O", 0.1797, 0.9097, 0.8004], ["O", 0.9434, 0.449, 0.7474], ["O", 0.8465, 0.9183, 0.7906], ["O", 0.0308, 0.7114, 0.8573], ["In", 0.2773, 0.2531, 0.7556], ["In", 0.7842, 0.2725, 0.9408], ["O", 0.4872, 0.682, 0.6903], ["O", 0.5822, 0.8005, 0.8969], ["O", 0.6889, 0.0422, 0.6852], ["O", 0.2627, 0.5913, 0.7422], ["O", 0.3183, 0.8207, 0.8417], ["In", 0.6098, 0.9924, 0.8808], ["In", 0.5872, 0.6455, 0.8755], ["O", 0.0082, 0.5151, 0.6307], ["O", 0.9788, 0.4626, 0.957], ["O", 0.3745, 0.1578, 0.7313], ["O", 0.6583, 0.3326, 0.7404], ["Er", 0.1878, 0.1545, 0.8864], ["O", 0.8309, 0.3432, 0.6799], ["In", 0.0023, 0.8437, 0.6562], ["O", 0.5674, 0.1125, 0.8009], ["Er", 0.21, 0.2177, 0.6504], ["O", 0.3248, 0.6539, 0.9567], ["O", 0.5679, 0.0277, 0.7411], ["O", 0.0108, 0.1825, 0.6767], ["Er", 0.0011, 0.8349, 0.9373], ["O", 0.4477, 0.5647, 0.8406], ["O", 0.9306, 0.2497, 0.8036], ["Er", 0.8209, 0.9944, 0.6543], ["In", 0.9998, 0.3467, 0.6549], ["In", 0.6875, 0.9514, 0.7674], ["O", 0.987, 0.9869, 0.9623], ["O", 0.8678, 0.8852, 0.6883], ["Er", 0.0139, 0.855, 0.7681], ["O", 0.3391, 0.3592, 0.6823], ["O", 0.6748, 0.535, 0.6839], ["O", 0.3243, 0.1505, 0.6258], ["O", 0.1771, 0.0163, 0.6767], ["Er", 0.3504, 0.023, 0.9362], ["In", 0.3371, 0.331, 0.94], ["In", 0.7275, 0.7118, 0.8081], ["O", 0.8491, 0.6829, 0.6306], ["Er", 0.7055, 0.7066, 0.71], ["O", 0.5018, 0.9957, 0.9602], ["In", 0.497, 0.8222, 0.9382], ["In", 0.2332, 0.9635, 0.7142], ["O", 0.1295, 0.7918, 0.7397], ["In", 0.9232, 0.0746, 0.824], ["O", 0.7489, 0.0513, 0.845], ["O", 0.3254, 0.1656, 0.963], ["O", 0.6003, 0.7894, 0.7382], ["O", 0.6732, 0.845, 0.9586], ["O", 0.1462, 0.34, 0.6275]]}, "definitions": "The barrier for holes is the channel's valence edge less the insulator's, and that for electrons is the insulator's conduction edge less the channel's. By our own rule, the glass's valence edge passes over one filled level for every 20 anions, which in oxides usually puts it 0.2 to 0.7 eV under the highest, and with nitrogen can put it further. Its conduction edge passes over up to as many empty levels that are spread over fewer than ten atoms.", "run_times": ["r²SCAN and HSE06 on the channel's crystal in our DFT code (4 atoms): 11 s on 16 vCPUs (Intel Xeon).", "melt, quench and vibrations of the glass with PET-MAD, 6 runs (110 atoms): 1,863 to 2,086 s each on 4 vCPUs (AMD EPYC).", "r²SCAN relaxation of the glass in our DFT code, 6 runs (110 atoms): 272 to 1,212 s each on 16 vCPUs (Intel Xeon).", "levels of the glass in our DFT code, once with HSE06 and twice with dielectric-dependent PBE0, 6 runs (110 atoms): 610 to 817 s each on 16 vCPUs (Intel Xeon).", "melt and quench of the insulator on the channel with PET-MAD, 10 runs (292 atoms): 490 to 2,083 s each on 16 vCPUs (AMD EPYC, Intel Xeon).", "r²SCAN relaxation of the stack in our DFT code, 10 runs (382 atoms): 544 to 1,823 s each on 16 vCPUs (Intel Xeon)."]}